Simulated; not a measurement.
{"formula": "CoPd7", "space_group": "Fm-3m", "property": "phonon-limited electrical resistivity", "method": {"name": "Harmonic phonons and their coupling to each spin's electrons by linear response in PBEsol, without spin–orbit coupling, and then the Boltzmann equation with the spins held in the ground state's order, whose result our own script scales to the converged plasma energies", "program": "dft", "known_error": "It leaves out magnons and disorder of the spins, and in our tests it gave 0.24 to 0.79 times the measured resistivities of seven magnets that are ordered at 300 K, and Fe's current a polarisation of 21%, against 77% measured in a film (arXiv:2412.20531)."}, "notes": ["Its metals are perfectly ordered here, and a real alloy of them may not be. The resistivity is the ordered model's. Scattering by disorder is left out, and can far outweigh the phonons', so the disordered alloy's may be many times higher.", "The mesh of phonons stands for a supercell 13 Å wide.", "The current is shared between the spins by Ziman's formula, as if only phonons scattered, and no collision flipped a spin.", "Magnons and disorder of the spins are left out. They add to the resistivity and mix the two spins' currents, the more so the nearer the ordering temperature is, which isn't calculated here.", "A magnet's phonons are interpolated plainly, with no correction from the mesh for the Fermi surface, which can put λ a fifth or more off.", "These numbers are for spins that are held in order, which can itself make directions differ. If the real crystal orders only below 300 K, or not at all, then at 300 K its current isn't polarised, and any disordered moments may scatter more than the phonons do.", "It's in PBEsol since we don't run r²SCAN's linear response on magnets.", "The remaining notes are on the crystal's structure and ground state.", "r²SCAN puts the magnetic metals Cr, Fe and Co too low in energy beside many of their compounds, so one that has been made can seem unstable, most of all where that element is among its competing phases.", "r²SCAN can give a metal moments that are too large, or that the real one lacks, and can choose the wrong order."], "caution": "Some of these results are doubtful; see the notes after them.", "structure": {"cell": {"a": 7.766}, "sites": [["Co", "4a", 0, 0, 0], ["Pd", "4b", 0.5, 0.5, 0.5], ["Pd", "24d", 0, 0.25, 0.25]], "relaxed_in": "r²SCAN", "starting_structure": "a calculated one from the Open Quantum Materials Database"}, "values": {"resistivity_300K_microohm_cm": 5.6, "current_weighted_mean_free_path_300K_nm": 33, "currents_spin_polarisation_towards_the_majority_percent": 80, "carriers_by_spin": {"majority": {"plasma_energy_eV": 4.6, "states_at_fermi_level_per_eV_per_atom": 0.32, "electron_phonon_coupling_lambda": 0.13, "transport_electron_phonon_coupling": 0.12}, "minority": {"plasma_energy_eV": 3.4, "states_at_fermi_level_per_eV_per_atom": 1.44, "electron_phonon_coupling_lambda": 0.54, "transport_electron_phonon_coupling": 0.6}}}, "ground_state": {"method": "r²SCAN", "program": "dft", "energy_above_hull_meV_per_atom": 12, "magnetic_order": "ferromagnetic"}, "notes_on_the_results": {"notes": ["The values aren't for the structure given, but for the one to which it relaxes again in PBEsol, where its volume is 3.1% smaller. The moments within its atoms' spheres are 13% below the ground state's, and its net moment is 4.02 μB per formula unit, against the ground state's 4.58.", "Any mean free path isn't scaled to the converged plasma energies, and its convergence wasn't checked. With an eighth of the points on the mesh for the Fermi surface, the resistivity differs by 4%. For any spin that carries much of the current, the full mesh's density of states is within 3% of the converged one. The phonons' own mesh wasn't refined. At q = (0.5, 0.5, 0.5) in the reciprocal axes of the cell that is given, where a distortion would double the primitive cell, the phonons are merely interpolated, so an instability there could be missed."]}, "run_times": {"this_property": ["PBEsol single point, 2 runs (8 atoms, spin-polarised): 7 s (5×5×5 k-mesh) and 10 s (9×9×9 k-mesh) on 4 vCPUs.", "PBEsol relaxation (8 atoms, 7×7×7 k-mesh, spin-polarised, 5 steps): 16 s on 4 vCPUs (Intel Xeon).", "PBEsol DFPT electron–phonon coupling with its ground state and Boltzmann resistivity (8 atoms, 128 k-points, 16-point q-mesh, 3,456-point fine k- and q-mesh, spin-polarised): 21 min on 16 vCPUs (AMD EPYC).", "Together these used 5.5 vCPU-hours."]}}